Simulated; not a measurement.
{"formula": "Ca2ZrTiSi2O10", "space_group": "P-1", "property": "Seebeck coefficient against doping and temperature", "of": {"carriers": "electrons"}, "method": {"name": "Boltzmann equation at a constant relaxation time, on HSE06's bands with spin–orbit coupling, as our own script fitted them to its levels and r²SCAN's", "program": "The DFT code and BoltzTraP2 26.3.1", "known_error": "In our only tests with gaps over 1 eV in r²SCAN, on three oxides and TiCoSb, whose gaps reach 2.2 eV, it fell short of all 14 measured coefficients, typically by a third."}, "notes": ["BoltzTraP2 interpolated the bands from 339 k-points that symmetry leaves distinct, and misses further points near the edges by about 1 meV.", "Each mass is that of one parabolic band with as many electrons and the same conductivity or Seebeck coefficient.", "While one sign of carrier conducts, the coefficient depends on how the relaxation time changes with energy, and not on its length. The second set of values has scattering in proportion to the density of states, which in doped crystals missed measurements by more, nearly always falling short, and sometimes had the wrong sign.", "Doping only moves the Fermi level in the static crystal's bands, which is crude at 10²¹ per cm³. Phonon drag and polarons are left out, and whether the crystal can be so doped or so heated isn't calculated.", "The remaining notes are on the crystal's structure and ground state.", "In a wide-gap oxide of Ti, V, Nb, Ta, Mo or W, the gap in r²SCAN is typically 0 to 15% below the measured edge of absorption, by our tests."], "caution": "Some of these results are doubtful; see the notes after them.", "structure": {"cell": {"a": 5.415, "b": 5.583, "c": 7.252, "alpha": 104.26, "beta": 102.65, "gamma": 106.41}, "sites": [["Ca", "2i", 0.3373, 0.6684, 0.7041], ["Zr", "1a", 0, 0, 0], ["Ti", "1b", 0, 0, 0.5], ["Si", "2i", 0.323, 0.6858, 0.2556], ["O", "2i", 0.0876, 0.9294, 0.7379], ["O", "2i", 0.0943, 0.6815, 0.3733], ["O", "2i", 0.2724, 0.3915, 0.1113], ["O", "2i", 0.323, 0.8888, 0.1289], ["O", "2i", 0.3894, 0.2396, 0.5691]], "relaxed_in": "r²SCAN", "starting_structure": "a calculated one from the Materials Project"}, "values": {"net_doping_per_cm3": [1e+18, 1e+19, 1e+20, 1e+21], "seebeck_coefficient_microvolt_per_K": {"300 K": [-749, -550, -352, -149], "600 K": [-778, -580, -380, -176], "900 K": [-806, -608, -409, -209]}, "seebeck_coefficient_with_scattering_by_density_of_states_microvolt_per_K": {"300 K": [-744, -546, -350, -162], "600 K": [-782, -584, -385, -181], "900 K": [-804, -606, -407, -205]}, "seebeck_coefficient_by_axis_microvolt_per_K": {"best conducting": {"300 K": [-754, -555, -356, -152], "600 K": [-776, -578, -378, -172], "900 K": [-786, -587, -388, -183]}, "second": {"300 K": [-681, -482, -284, -83], "600 K": [-826, -632, -437, -278], "900 K": [-1039, -841, -645, -462]}, "third": {"300 K": [-672, -474, -276, -82], "600 K": [-755, -557, -359, -172], "900 K": [-816, -618, -421, -232]}}, "conductivity_over_relaxation_time_1e18_per_ohm_m_s": {"300 K": [0.005, 0.05, 0.5, 4.6], "600 K": [0.0039, 0.039, 0.38, 3.6], "900 K": [0.0031, 0.031, 0.31, 2.8]}, "conductivity_over_relaxation_time_by_axis_1e18_per_ohm_m_s": {"best conducting": {"300 K": [0.014, 0.14, 1.4, 13], "600 K": [0.011, 0.11, 1.1, 10], "900 K": [0.0084, 0.084, 0.84, 7.7]}, "second": {"300 K": [0.00076, 0.0075, 0.072, 0.47], "600 K": [0.00044, 0.0044, 0.044, 0.38], "900 K": [0.00073, 0.0073, 0.074, 0.79]}, "third": {"300 K": [0.0002, 0.002, 0.019, 0.11], "600 K": [0.0001, 0.001, 0.0098, 0.08], "900 K": [7.8e-05, 0.00078, 0.0077, 0.071]}}, "fermi_level_above_the_conduction_band_bottom_eV": {"300 K": [-0.17, -0.11, -0.05, 0.02], "600 K": [-0.38, -0.26, -0.14, -0.01], "900 K": [-0.61, -0.43, -0.25, -0.06]}, "conductivity_mass_in_electron_masses": {"300 K": [5.6, 5.6, 5.7, 6.1], "600 K": [7.3, 7.3, 7.3, 7.9], "900 K": [9.1, 9.1, 9.2, 9.9]}, "seebeck_mass_in_electron_masses": {"300 K": [7.2, 7.2, 7.1, 6.1], "600 K": [4.5, 4.5, 4.5, 3.9], "900 K": [3.8, 3.7, 3.7, 3.5]}, "highest_power_factor_over_relaxation_time_1e10_W_per_m_K2_s": {"300 K": 11, "600 K": 11, "900 K": 12}, "doping_at_that_power_factor_per_cm3": {"300 K": 7e+20, "600 K": 8e+20, "900 K": 1e+21}, "seebeck_coefficient_at_that_power_factor_microvolt_per_K": {"300 K": -188, "600 K": -197, "900 K": -209}, "gap_of_these_bands_eV": 5.01}, "ground_state": {"method": "r²SCAN", "program": "dft", "energy_above_hull_meV_per_atom": 10, "magnetic_order": "none"}, "notes_on_the_results": {"notes": ["The electrons are so heavy that they may hop rather than move in bands, which the calculation assumes.", "The bands are r²SCAN's, corrected by a fit to HSE06's own levels at 44 k-points. Near the edges the fit misses a point that is left out of it by about 4 meV, on average.", "The bands have a gap of 5.01 eV, against a gap of 3.67 eV in r²SCAN with spin–orbit coupling.", "Within 0.3 eV of their bottom, the conduction bands have minima at the zone-boundary point k = (0, 0.5, 0) (one valley) and at Γ (one valley, 0.29 eV higher). Here k is in the reciprocal axes of the conventional cell. Valleys with a barrier of under 15 meV between them count as one.", "The values without an axis are for grains of all orientations side by side. In so low a symmetry the axes are the conductivity's principal ones, which are found anew at each doping and temperature. It can conduct under 5% as well along the second and along the third as it does at best, so the coefficient there is of little use.", "The highest power factor is sought among the dopings of 10¹⁷ to 10²¹ per cm³ that give the coefficient the carriers' own sign, and leave the Fermi level within 0.5 eV of the gap. At 900 K it is still rising at one of those limits."]}, "run_times": {"this_property": ["r²SCAN+SOC single point with band energies, 5 runs (16 atoms, 60 k-points): from 16 s (bands at 10 k-points) to 46 s (bands at 127 k-points) on 16 vCPUs (AMD EPYC), summing to 2.4 min.", "Gaussian-process model of a hybrid's correction to the bands, 3 runs: 3 s each on 4 vCPUs (Intel Xeon), summing to 9 s.", "HSE06+SOC single point with band energies, 2 runs (16 atoms, 18 k-points, light settings): 59 s (bands at 15 k-points) and 78 s (bands at 19 k-points) on 16 vCPUs (AMD EPYC).", "BoltzTraP2, band interpolation and Boltzmann transport (16 atoms, 12 bands, 339 irreducible k-points): 5 s on 4 vCPUs (Intel Xeon).", "BoltzTraP2, band interpolation and search for valleys (16 atoms, 12 bands, 339 irreducible k-points): 2 s on 4 vCPUs (Intel Xeon).", "Together these used 76 vCPU-minutes."]}}